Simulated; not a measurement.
{"formula": "Ca2PtCuN", "space_group": "P4/mmm", "property": "optical response and colour of a metal", "method": {"name": "r²SCAN", "program": "dft", "known_error": "In our tests on 21 metals, its reflectance near 633 nm missed the measured one by 4 percentage points in the median, but by 19 to 28 in copper, TiN and AuAl₂, and in an earlier test by 38 in VN."}, "notes": ["The spectrum is that of independent particles, without local fields or spin–orbit coupling. The free electrons' damping isn't calculated, but taken as 0.1 eV. The transitions between bands are smeared by 0.1 eV, and their lifetimes, which would smooth peaks and dips, are left out.", "A reflectance is a flat surface's at normal incidence, and the colour is that of its mirror reflection in daylight. They and ε are means over polarisations. The film is free-standing and has that mean ε, and the sunlight is AM1.5G. The sphere is far smaller than the wavelength, and a value for a range is a mean over photon energy.", "r²SCAN puts the filled d bands of Cu too high, so any transitions from them begin too low, in a true metal by some tenths of an eV."], "caution": "Some of these results are doubtful; see the notes after them.", "structure": {"cell": {"a": 4.897, "c": 3.675}, "sites": [["Ca", "2e", 0, 0.5, 0.5], ["Pt", "1a", 0, 0, 0], ["Cu", "1c", 0.5, 0.5, 0], ["N", "1d", 0.5, 0.5, 0.5]], "relaxed_in": "r²SCAN", "starting_structure": "a calculated one from the Alexandria database"}, "values": {"unscreened_plasma_energy_of_free_electrons_eV": null, "polarisation_of_plasmon_and_onset": "none, as they are those of the mean ε", "lowest_plasmon_eV": null, "interband_onset_eV": null, "reflectance_percent": {"450 nm": 52, "550 nm": 53, "633 nm": 51, "650 nm": 51}, "permittivity_at_633_nm": {"ε1": 14, "ε2": 19}, "interband_ε2": {"0.5 eV": 15, "0.75 eV": 12, "1 eV": 11, "1.25 eV": 13, "1.5 eV": 13, "2 eV": 20, "3 eV": 11, "5 eV": 3.1}, "colour_CIELAB": {"L*": 78, "a*": -2, "b*": 1, "C*": 2}, "sunlight_absorbed_by_an_opaque_piece_percent": 53, "daylight_through_a_10_nm_film_percent": 21, "width_of_hyperbolic_range_eV": 0.0, "absorption_of_a_small_sphere_in_water_um2_per_um3": {"400 to 700 nm": 16, "700 to 1350 nm": 2.6}, "mean_interband_ε2_from_800_to_2500_nm": 12}, "ground_state": {"method": "r²SCAN", "program": "dft", "energy_above_hull_meV_per_atom": 89, "magnetic_order": "none"}, "notes_on_the_results": {"notes": ["In this method it is a semimetal, whose few free carriers depend on how the Fermi level is smeared. Their plasma energy comes out about 0.9 eV (0.6 across c and 1.3 along c), which is too rough to count as a value, and the plasmon gets none either.", "Up to 8 eV, the mean ε₂ of the transitions between bands has local peaks of 21 at 2.2 eV, 4.5 at 5.4 eV and 3.9 at 6.8 eV. It is already over 1 at 0.3 eV, the lowest energy that is looked at, so no onset is given.", "At 633 nm, by axis, ε is 22 + 19i across c and −2.2 + 19i along c. Depending on the polarisation, it reflects 50% across c and 55% along c, a contrast of 5 points.", "Between 0.5 and 5 eV, a small sphere of it in water absorbs with its most prominent peak at 4.68 eV, where its cross-section for each volume is 89 μm² per μm³ and ε is −1.5 + 4.2i for the polarisation that absorbs most. The sphere's plasmon needs ε₁ near −3.5 and a small ε₂.", "From 5.41 eV to 6.65 eV, ε₁ is negative for one polarisation and positive for another, and that is the widest of several such stretches. But to count as hyperbolic it has to be larger in size than ε₂ in both, and no such range is 0.05 eV wide. Within that stretch it comes nearest at 6.52 eV, where ε is 1.9 + 4.2i across c and −0.32 + 2.9i along c.", "The remaining notes are on the crystal's structure and ground state.", "The ground state's bands, in r²SCAN, touch or overlap only slightly, and that functional can close a real gap.", "Spin–orbit coupling takes the ground state's density of states at the Fermi level from 0.10 to 0.12 per eV per atom."]}, "run_times": {"this_property": ["r²SCAN single point with independent-particle optics (5 atoms, 686 k-points, 73 bands, k·p interpolation between the k-points): 30 s on 4 vCPUs (AMD EPYC)."]}}